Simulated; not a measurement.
{"formula": "Y11Sn10", "space_group": "I4/mmm", "property": "surface energy and work function", "of": {"face": "(0 0 1)", "termination": "half a plane of Sn, with 4 Y at 1.04 Å beneath it as cut"}, "method": {"name": "r²SCAN on a slab", "program": "dft", "known_error": "In our r²SCAN tests, work functions were 0.2 eV too low on average and up to 0.7 (37 faces of 16 crystals), and five elements' mean surface energies within 21% of measurement; compounds' are untested."}, "notes": ["The surface stress is rough: in our test on one face of a metal, it went from 0.8 to 1.9 N/m with the mesh and the thickness.", "The cut leaves half of one plane on each side, and a face that ends in a whole plane can have very different values.", "The cut breaks 19.2 Y–Sn (3.07 to 3.80 Å), 11.8 Y–Y (3.70 to 3.87 Å) and 3.0 Sn–Sn (2.89 Å) bonds per nm², for the two new faces together.", "The slab is bare and stoichiometric. A learned potential (PET-OMat) chose its cut and starting positions, from which r²SCAN relaxed it. A reconstruction may have been missed, and no other thickness was tried.", "The values leave out spin–orbit coupling."], "values": {"surface_energy_J_per_m2": 1.06, "work_function_eV": 4.03, "tensile_surface_stress_averaged_over_directions_N_per_m": 1.6, "outer_atoms_move_out_from_slab_middle_A": {"Sn": -0.04}}, "structure": {"cell": {"a": 11.625, "c": 17.149}, "sites": [["Y", "4e", 0, 0, 0.3366], ["Y", "8h", 0.175, 0.175, 0], ["Y", "16n", 0, 0.2517, 0.1891], ["Y", "16n", 0, 0.3296, 0.3986], ["Sn", "4d", 0, 0.5, 0.25], ["Sn", "4e", 0, 0, 0.1148], ["Sn", "8h", 0.3721, 0.3721, 0], ["Sn", "8i", 0.3554, 0, 0], ["Sn", "16m", 0.2062, 0.2062, 0.3231]], "relaxed_in": "r²SCAN", "starting_structure": "a calculated one from the Materials Project", "slab": {"atoms": 84, "thickness_A": 17.1, "surface_cell": {"a": 11.62, "b": 11.62, "gamma": 90.0}}}, "ground_state": {"method": "r²SCAN", "program": "dft", "energy_above_hull_meV_per_atom": 5, "magnetic_order": "none"}, "notes_on_the_results": {"notes": ["Another cut of this face gives 0.97 J/m², as the mean of its two sides.", "Another cut of this face gives 1.05 J/m², as the mean of its two sides."]}, "run_times": {"this_property": ["The learned potential PET-OMat, first guess at the structure, which DFT may not use (42 atoms): 8 s on 4 vCPUs (AMD EPYC).", "The learned potential PET-OMat, screening and relaxations of candidate slabs, 4 runs: from 46 s (at most 112 atoms, 1 face) to 4.7 min (at most 160 atoms, 6 faces) on 16 vCPUs, summing to 9.6 min.", "r²SCAN relaxation in a fixed cell, 6 runs (84 atoms, 16 k-points, cell with vacuum): from 2.1 min (6 steps) to 4.5 min (9 steps) on 16 vCPUs (AMD EPYC), summing to 21 min.", "r²SCAN single point, 9 runs: from 96 s to 3.6 min (both of those: 84 atoms, 25 k-points, cell with vacuum) on 16 vCPUs, summing to 22 min.", "Together these used 14 vCPU-hours.", "These runs were for 6 cuts of its faces together."]}}